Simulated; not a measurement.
{"step": "cyclo[CCH(O)CHCHCH]* + O* → cyclo[C(O)CCHCHCH]* + OH*", "face": "Cu(111)", "about": "Part of a network of reactions for the thermal atomic layer deposition of Cu on itself. The slab was cut from the crystal at rev-vdW-DF2's lattice (a = 3.608 Å), and is 6.2 Å thick, with its lowest 50% of atoms held. In rev-vdW-DF2's tests of this slab with Cl, CO and an adatom, a finer k-mesh than the energies' moved an energy of adsorption by up to 0.02 eV (1.4%), a wider cell (where the site was the same) by 0.03 eV (2.2%), and more held layers by 0.04 eV (3.0%), where the percentages are of those energies' mean size.", "method": "Plane-wave PAW DFT in our DFT code. rev-vdW-DF2 made the structures and vibrations, from starts that learned potentials proposed, and r²SCAN+rVV10, optB88-vdW and RPBE are single points on those structures. optB88-vdW is close kin to rev-vdW-DF2, so their agreement shows little, and RPBE has no dispersion, so it binds large fragments too weakly. A star marks what is adsorbed. Each fragment is alone in its cell on a clean face, where a film that grows is crowded and rough. Energies are electronic, with no zero-point energy unless they say so. The slab is Cu64, with its lowest 32 atoms held, in a cell of 0.90 nm² by 25 Å, with a dipole correction. Its k-mesh is 2×2 shifted for structures and 4×4 shifted for energies, which are extrapolated from a Gaussian smearing of 0.2 eV. Each energy had a search for lower electronic states. rev-vdW-DF2's also tested for a magnet, and the other methods have spin only where it found one. Wavenumbers are with the slab held still, so by the reduced mass the stretch of a bond to one of its atoms is too low, by up to about half where that atom is much the lighter. Reactants and products are each at their lowest found, and apart, from runs that aren't among those timed here. Atoms count as bonded within 1.22 times the sum of their covalent radii plus 0.1 Å, and hollows of different stacking aren't told apart.", "search": "The learned potential PET-MAD began 18 scans and 40 guesses with the bonds half made, and refined the lowest, which it also tried at 24 other places. Another learned potential climbed from 32 copies of the lowest tops. DFT tried 3 of the lowest paths, and a lower one may exist. Moves between sites and conformers are taken to be faster than the step. One calculator jumped between all these structures, which is the likely cause of any warning on its trajectory's energy.", "known_errors": ["Against 15 barriers of small molecules on Ru, Rh, Ir and NiAl, derived from measurements (three are those of functionals that match molecular beams, one of them RPBE), the mean absolute error was 0.41 eV (46% of the mean size) in rev-vdW-DF2, 0.50 (55%) in r²SCAN+rVV10, 0.35 (39%) in optB88-vdW and 0.16 (18%) in RPBE. On average rev-vdW-DF2 put the 7 from the gas 0.56 eV (77%) too low, the 5 splittings on the surface 0.29 eV (31%) too low and the 3 recombinations 0.28 eV (22%) too high. In rev-vdW-DF2, 29 differences between them of over 0.2 eV (0.87 on average) were 58% off, and 86% had the right sign. So rev-vdW-DF2 missed our pass mark (0.2 eV and 25%, with differences under 50% off and 85% right in sign). RPBE met it. Trends between faces are barely tested. No measured case had a halogen, a precursor or a large ligand, or was on Mo or a silicide.", "A random 162 steps were searched again on PET-MAD alone, about three times as hard and from another seed. In rev-vdW-DF2 its top was over 0.1 eV lower (about 14% of a typical barrier) in 24, and that much higher in 11. Only 10 of the lower ones were converged saddles that lead to the products, and those were at most 0.5 eV lower.", "As a test of the program alone, VASP made r²SCAN+rVV10 single points on the same structures for 1099 steps of smaller fragments without spin. Its barriers differed from our DFT code's by a mean 0.004 eV (0.6% of their mean size), and by at most 0.03."], "outcome": "The top is a saddle that was converged on DFT's forces, with a negative curvature along its mode. DFT relaxations from its two sides gave the structures before and after it. Those could stop at 0.05 eV/Å, so either may be a shelf and no true minimum.", "top_above_the_reactants_eV": {"rev-vdW-DF2": 0.58, "r²SCAN+rVV10": 0.7, "optB88-vdW": 0.62, "RPBE": 0.58, "range": "0.12 eV, 19% of their mean size (0.12 eV without RPBE)"}, "reaction_energy_eV": {"rev-vdW-DF2": -0.81, "r²SCAN+rVV10": -0.96, "optB88-vdW": -0.7, "RPBE": -0.48, "range": "0.48 eV, 65% of their mean size (0.26 eV without RPBE)", "signs": "agree"}, "rates": {"about": "By transition-state theory, at kT/h over the highest in free energy of the top and the two sides, with no tunnelling, diffusion or count of equivalent paths. Where two fragments meet, a constant is per site, and is to be multiplied by both coverages. The adsorbate's atoms vibrate harmonically on a rigid slab, with imaginary modes and those under 50 cm⁻¹ raised to that, which understates the entropy of what is loosely bound.", "°C": [200, 300, 400], "forward": {"rev-vdW-DF2_zero_point_change_to_the_top_eV": -0.15, "rev-vdW-DF2_prefactor_over_the_top_at_300_°C_per_s": "1.1e+13", "log10_rate_constant_per_s": {"rev-vdW-DF2": [8.4, 9.3, 9.9], "r²SCAN+rVV10": [7.1, 8.2, 9.0], "optB88-vdW": [7.9, 8.9, 9.6], "RPBE": [8.4, 9.3, 9.9], "range": [1.3, 1.1, 0.9], "range_without_RPBE": [1.3, 1.1, 0.9]}}, "backward": {"rev-vdW-DF2_zero_point_change_to_the_top_eV": -0.09, "rev-vdW-DF2_prefactor_over_the_top_at_300_°C_per_s": "9.3e+12", "log10_rate_constant_per_s": {"rev-vdW-DF2": [-0.9, 1.5, 3.2], "r²SCAN+rVV10": [-3.7, -0.8, 1.2], "optB88-vdW": [-0.2, 2.1, 3.7], "RPBE": [2.6, 4.4, 5.7], "range": [6.3, 5.2, 4.5], "range_without_RPBE": [3.5, 2.9, 2.5]}}}, "in_rev-vdW-DF2": {"apart": {"cyclo[CCH(O)CHCHCH]*": "O to 2 Cu; C to 2 Cu", "O*": "O to 3 Cu", "OH*": "O to 3 Cu", "cyclo[C(O)CCHCHCH]*": "O to 2 Cu; C to 1 Cu (×3); C to 2 Cu"}, "along_the_path": {"before": {"eV_against_the_top_on_the_structures_mesh": -0.32, "parting_C2–H3_Å": 1.12, "forming_H3–O11_Å": 2.35, "bonded": "O to 2 Cu; C to 2 Cu; O to 3 Cu"}, "top": {"eV_against_the_top_on_the_structures_mesh": 0.0, "parting_C2–H3_Å": 1.28, "forming_H3–O11_Å": 1.38, "bonded": "O to 2 Cu; C to 2 Cu; O to 3 Cu"}, "after": {"eV_against_the_top_on_the_structures_mesh": -1.29, "parting_C2–H3_Å": 3.25, "forming_H3–O11_Å": 0.98, "bonded": "O to 1 Cu; C to 1 Cu (×2); C to 3 Cu; O to 3 Cu"}}, "at_the_top": {"bonds_to_the_slab_Å": {"O1–Cu(s)": [1.98, 2.16], "C4–Cu(s)": [1.97, 2.21], "O11–Cu(s)": [1.89, 1.9, 2.13]}, "own_bonds_Å": {"O1–C2": 1.4, "C2–H3": 1.28, "C2–C4": 1.52, "C4–C5": 1.41, "C5–C7": 1.43, "C2–C9": 1.46, "C7–C9": 1.38}, "bader_charge_e": -1.7, "bader_charges_e": {"O1": -1.06, "C2": 0.37, "C4": -0.38, "C5": -0.04, "C7": -0.03, "C9": -0.03, "O11": -0.98}, "work_function_eV": {"clean": 5.02, "with_it": 4.82}, "d_band_centre_of_the_bonded_atoms_when_clean_eV": -2.44, "largest_move_of_a_slab_atom_Å": 0.17, "wavenumbers_cm-1": "950i 73 84 119 159 190 259 272 342 405 447 548 584 630 688 757 770 813 875 894 1009 1032 1063 1142 1160 1201 1273 1351 1378 1468 3091 3116 3135", "structure_Å": "O1 0.00 0.00 1.55; C2 1.19 0.30 2.21; H3 1.31 1.57 2.04; C4 2.54 -0.11 1.64; C5 3.38 -0.20 2.76; H6 4.45 -0.40 2.73; C7 2.64 0.02 3.97; H8 3.07 0.01 4.97; C9 1.32 0.24 3.66; H10 0.50 0.42 4.35; O11 1.29 2.69 1.23; Cu(s) -1.29 0.97 0.11; Cu(s) 0.01 -1.30 0.05; Cu(s) 2.59 -1.27 0.04; Cu(s) 3.81 0.93 0.16; Cu(s) 1.30 1.06 -0.14; Cu(s) -0.10 3.25 0.08; Cu(s) 2.67 3.27 0.05"}}, "run_times": ["a search for a fragment's poses with the learned potential PET-MAD (74 atoms): 1,051 s on 16 vCPUs (Intel Xeon).", "a search for a step's saddles with the learned potential PET-MAD (75 atoms): 1,734 s on 16 vCPUs (Intel Xeon).", "rev-vdW-DF2 search for a saddle and its ends in our DFT code, with the learned potential PET-MAD choosing the steps (75 atoms): 1,102 s on 16 vCPUs (AMD EPYC).", "rev-vdW-DF2 relaxation of a slab in our DFT code (64 atoms): 33 s on 16 vCPUs (AMD EPYC).", "rev-vdW-DF2 single point on a slab in our DFT code, with a search for lower electronic states, 3 runs (64 to 75 atoms): 22 to 446 s each on 16 vCPUs (AMD EPYC).", "r²SCAN+rVV10 single point on a slab in our DFT code, with a search for lower electronic states, 2 runs (64 to 75 atoms): 210 to 335 s each on 16 vCPUs (AMD EPYC, Intel Xeon).", "optB88-vdW single point on a slab in our DFT code, with a search for lower electronic states, 2 runs (64 to 75 atoms): 73 to 198 s each on 16 vCPUs (Intel Xeon).", "RPBE single point on a slab in our DFT code, with a search for lower electronic states, 2 runs (64 to 75 atoms): 50 to 309 s each on 16 vCPUs (AMD EPYC, Intel Xeon).", "searches for saddles and their ends with a learned potential, and not DFT (75 atoms): 22 s on one shared H100.", "rev-vdW-DF2 force constants of an adsorbate by finite differences in our DFT code, 2 runs (75 atoms): 368 to 2,122 s each on 16 vCPUs (AMD EPYC, Intel Xeon)."]}